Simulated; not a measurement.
{"material": "amorphous Ga₀.₆Si₀.₄O₁.₂₄N₀.₃₁ on 4H-SiC", "family": "amorphous insulators on GaN and silicon carbide", "design": {"channel": "4H-SiC", "host": "Ga", "guest": "Si", "share": 0.4, "nitrogen": 0.2}, "what": "one periodic stack of amorphous Ga₀.₆Si₀.₄O₁.₂₄N₀.₃₁ and 4H-SiC(0001), with two interfaces", "formula": "Ga27C120H24N15O66Si138", "method": "Quenched from the melt with the learned potential PET-MAD, and partly relaxed in r²SCAN with the channel's inner planes held. The barriers use this stack's line-up, HSE06 edges for the channel, and dielectric-dependent PBE0 edges for the vibrating glass. The channel is two mirrored halves, whose backs are capped with hydrogen and face each other across a gap.", "check_against_measurements": {"summary": "Barriers for holes were compared with 18 photoemission values from three groups, mostly of simple oxides on GaN. A change of insulator within one group's values was 0.63 eV off, against 1.03 eV for predicting no change, but among the metal oxides alone it was hardly better than predicting no change. Barriers for electrons failed the same check (1.6 eV off, no better than no change), and oxynitrides, the interface's own dipole and the other properties are unchecked.", "properties": {"barrier for holes": {"bar": "missed, with an error in a change of 0.63 eV, where 0.5 was allowed and predicting no change gives 1.03", "least_change_taken_as_resolved": "0.65 eV"}}, "failed": {"barrier for electrons": "an error in a change of 1.63 eV, against a bar of 0.50 and 1.60 for predicting no change"}}, "known_limit": "Against 12 measured cases on GaN and SiC, ten of this method's conduction edges were within about 0.8 eV, as often high as low. MgO's was about 3 eV too low, and that of an oxide of Al and Ti 1.5 eV too high. So a change in the barrier for electrons between insulators was no better than predicting none.", "caveats": ["By our own rule, a cell is partly crystallised if its cations' strongest Bragg peak is over half a perfect crystal's. Glassy ones have 0.15 to 0.4 of it, and some lie between.", "The hybrid's gaps of these glasses can miss those of real films by about 2 eV either way. Silica's is 9.9 eV against a measured 8.9 (Afanas'ev and Stesmans, 2000), and MgO's barriers on GaN are 2.3 eV for holes and 0.1 for electrons, against a measured 1.2 and 2.8 (Supardan and colleagues, 2019)."], "quench_ps": 13.8, "partly_crystallised": false, "strongest_bragg_peak_of_the_cations": 0.183, "barriers_ev": {"electrons": 0.513, "holes": 1.491}, "r2scan_gap_at_one_k_point_ev": 2.05, "largest_force_left_ev_angstrom": 0.086, "structure_from_learned_potential": {"lattice_angstrom": [[9.228, 5.328, 0.0], [-9.228, 5.328, 0.0], [0.0, 0.0, 46.336]], "sites_fractional": [["Si", 0.0005, 0.501, 0.5897], ["Si", 0.1661, 0.8355, 0.592], ["Si", 0.9961, 0.9965, 0.5932], ["Si", 0.1712, 0.3343, 0.594], ["Si", 0.3296, 0.6667, 0.5903], ["Si", 0.3346, 0.1682, 0.5921], ["Si", 0.5049, 0.5055, 0.5913], ["Si", 0.6678, 0.8367, 0.5918], ["Si", 0.5002, 0.0011, 0.5903], ["Si", 0.6688, 0.337, 0.5896], ["Si", 0.8366, 0.6718, 0.5919], ["Si", 0.8352, 0.1704, 0.5918], ["C", 0.1643, 0.6687, 0.5772], ["C", 0.3344, 0.0025, 0.5781], ["C", 0.1662, 0.1661, 0.5799], ["C", 0.3347, 0.5003, 0.5783], ["C", 0.5005, 0.8344, 0.5781], ["C", 0.5009, 0.3353, 0.5783], ["C", 0.6691, 0.6717, 0.578], ["C", 0.8331, 0.0029, 0.5785], ["C", 0.6674, 0.169, 0.5775], ["C", 0.8338, 0.5028, 0.5775], ["C", 0.0015, 0.8358, 0.5777], ["C", 0.0041, 0.3342, 0.5784], ["Si", 0.1658, 0.667, 0.5368], ["Si", 0.3331, 0.0005, 0.5372], ["Si", 0.1662, 0.1664, 0.538], ["Si", 0.3332, 0.4995, 0.5374], ["Si", 0.5004, 0.8334, 0.5371], ["Si", 0.4999, 0.3334, 0.5371], ["Si", 0.6672, 0.6681, 0.5373], ["Si", 0.8334, 0.0004, 0.5375], ["Si", 0.6668, 0.167, 0.5368], ["Si", 0.8334, 0.5008, 0.5368], ["Si", 0.0003, 0.8339, 0.5374], ["Si", 0.0013, 0.333, 0.5374], ["C", 0.1667, 0.5, 0.5236], ["C", 0.3333, 0.8333, 0.5236], ["C", 0.1667, 1.0, 0.5236], ["C", 0.3333, 0.3333, 0.5236], ["C", 0.5, 0.6667, 0.5236], ["C", 0.5, 0.1667, 0.5236], ["C", 0.6667, 0.5, 0.5236], ["C", 0.8333, 0.8333, 0.5236], ["C", 0.6667, 1.0, 0.5236], ["C", 0.8333, 0.3333, 0.5236], ["C", 0.0, 0.6667, 0.5236], ["C", 0.0, 0.1667, 0.5236], ["Si", 0.1667, 0.5, 0.4827], ["Si", 0.3333, 0.8333, 0.4827], ["Si", 0.1667, 1.0, 0.4827], ["Si", 0.3333, 0.3333, 0.4827], ["Si", 0.5, 0.6667, 0.4827], ["Si", 0.5, 0.1667, 0.4827], ["Si", 0.6667, 0.5, 0.4827], ["Si", 0.8333, 0.8333, 0.4827], ["Si", 0.6667, 1.0, 0.4827], ["Si", 0.8333, 0.3333, 0.4827], ["Si", 0.0, 0.6667, 0.4827], ["Si", 0.0, 0.1667, 0.4827], ["C", 0.1667, 0.6667, 0.4691], ["C", 0.3333, 0.0, 0.4691], ["C", 0.1667, 0.1667, 0.4691], ["C", 0.3333, 0.5, 0.4691], ["C", 0.5, 0.8333, 0.4691], ["C", 0.5, 0.3333, 0.4691], ["C", 0.6667, 0.6667, 0.4691], ["C", 0.8333, 0.0, 0.4691], ["C", 0.6667, 0.1667, 0.4691], ["C", 0.8333, 0.5, 0.4691], ["C", 0.0, 0.8333, 0.4691], ["C", 0.0, 0.3333, 0.4691], ["Si", 0.1667, 0.6667, 0.4284], ["Si", 0.3333, 0.0, 0.4284], ["Si", 0.1667, 0.1667, 0.4284], ["Si", 0.3333, 0.5, 0.4284], ["Si", 0.5, 0.8333, 0.4284], ["Si", 0.5, 0.3333, 0.4284], ["Si", 0.6667, 0.6667, 0.4284], ["Si", 0.8333, 0.0, 0.4284], ["Si", 0.6667, 0.1667, 0.4284], ["Si", 0.8333, 0.5, 0.4284], ["Si", 0.0, 0.8333, 0.4284], ["Si", 0.0, 0.3333, 0.4284], ["C", 1.0, 0.5, 0.4149], ["C", 0.1667, 0.8333, 0.4149], ["C", 0.0, 0.0, 0.4149], ["C", 0.1667, 0.3333, 0.4149], ["C", 0.3333, 0.6667, 0.4149], ["C", 0.3333, 0.1667, 0.4149], ["C", 0.5, 0.5, 0.4149], ["C", 0.6667, 0.8333, 0.4149], ["C", 0.5, 1.0, 0.4149], ["C", 0.6667, 0.3333, 0.4149], ["C", 0.8333, 0.6667, 0.4149], ["C", 0.8333, 0.1667, 0.4149], ["Si", 1.0, 0.5, 0.3741], ["Si", 0.1667, 0.8333, 0.3741], ["Si", 0.0, 0.0, 0.3741], ["Si", 0.1667, 0.3333, 0.3741], ["Si", 0.3333, 0.6667, 0.3741], ["Si", 0.3333, 0.1667, 0.3741], ["Si", 0.5, 0.5, 0.3741], ["Si", 0.6667, 0.8333, 0.3741], ["Si", 0.5, 1.0, 0.3741], ["Si", 0.6667, 0.3333, 0.3741], ["Si", 0.8333, 0.6667, 0.3741], ["Si", 0.8333, 0.1667, 0.3741], ["C", 0.1667, 0.6667, 0.3605], ["C", 0.3333, 0.0, 0.3605], ["C", 0.1667, 0.1667, 0.3605], ["C", 0.3333, 0.5, 0.3605], ["C", 0.5, 0.8333, 0.3605], ["C", 0.5, 0.3333, 0.3605], ["C", 0.6667, 0.6667, 0.3605], ["C", 0.8333, 0.0, 0.3605], ["C", 0.6667, 0.1667, 0.3605], ["C", 0.8333, 0.5, 0.3605], ["C", 0.0, 0.8333, 0.3605], ["C", 0.0, 0.3333, 0.3605], ["H", 0.1667, 0.6667, 0.3374], ["H", 0.3333, 0.0, 0.3374], ["H", 0.1667, 0.1667, 0.3374], ["H", 0.3333, 0.5, 0.3374], ["H", 0.5, 0.8333, 0.3374], ["H", 0.5, 0.3333, 0.3374], ["H", 0.6667, 0.6667, 0.3374], ["H", 0.8333, 0.0, 0.3374], ["H", 0.6667, 0.1667, 0.3374], ["H", 0.8333, 0.5, 0.3374], ["H", 0.0, 0.8333, 0.3374], ["H", 0.0, 0.3333, 0.3374], ["Si", 0.9924, 0.4971, 0.0], ["Si", 0.1731, 0.8394, 0.998], ["Si", 0.0011, 0.0002, 0.0019], ["Si", 0.1645, 0.3309, 0.0002], ["Si", 0.3305, 0.6682, 0.9984], ["Si", 0.3314, 0.1678, 0.0011], ["Si", 0.4951, 0.5012, 0.0011], ["Si", 0.6666, 0.8291, 0.998], ["Si", 0.5071, 0.0071, 0.9984], ["Si", 0.6664, 0.344, 0.0015], ["Si", 0.8365, 0.6713, 0.0009], ["Si", 0.8329, 0.1629, 0.0006], ["C", 0.1631, 0.6668, 0.0118], ["C", 0.3394, 0.0037, 0.0128], ["C", 0.1658, 0.1669, 0.0148], ["C", 0.3288, 0.5011, 0.0134], ["C", 0.5014, 0.8366, 0.0116], ["C", 0.4971, 0.3346, 0.014], ["C", 0.6652, 0.6652, 0.0139], ["C", 0.8322, 0.9967, 0.0137], ["C", 0.6693, 0.1732, 0.0125], ["C", 0.8328, 0.5036, 0.0149], ["C", 0.0054, 0.8368, 0.0137], ["C", 0.9987, 0.3324, 0.013], ["Si", 0.166, 0.6668, 0.0535], ["Si", 0.3347, 0.0003, 0.054], ["Si", 0.1665, 0.1666, 0.055], ["Si", 0.3323, 0.5005, 0.0543], ["Si", 0.5003, 0.8341, 0.0534], ["Si", 0.4996, 0.3336, 0.0548], ["Si", 0.6663, 0.6667, 0.0543], ["Si", 0.8329, 0.9988, 0.0544], ["Si", 0.6667, 0.1675, 0.0542], ["Si", 0.8333, 0.5008, 0.055], ["Si", 0.0014, 0.834, 0.0544], ["Si", 0.0001, 0.3332, 0.0542], ["C", 0.1667, 0.5, 0.0678], ["C", 0.3333, 0.8333, 0.0678], ["C", 0.1667, 1.0, 0.0678], ["C", 0.3333, 0.3333, 0.0678], ["C", 0.5, 0.6667, 0.0678], ["C", 0.5, 0.1667, 0.0678], ["C", 0.6667, 0.5, 0.0678], ["C", 0.8333, 0.8333, 0.0678], ["C", 0.6667, 1.0, 0.0678], ["C", 0.8333, 0.3333, 0.0678], ["C", 0.0, 0.6667, 0.0678], ["C", 0.0, 0.1667, 0.0678], ["Si", 0.1667, 0.5, 0.1087], ["Si", 0.3333, 0.8333, 0.1087], ["Si", 0.1667, 1.0, 0.1087], ["Si", 0.3333, 0.3333, 0.1087], ["Si", 0.5, 0.6667, 0.1087], ["Si", 0.5, 0.1667, 0.1087], ["Si", 0.6667, 0.5, 0.1087], ["Si", 0.8333, 0.8333, 0.1087], ["Si", 0.6667, 1.0, 0.1087], ["Si", 0.8333, 0.3333, 0.1087], ["Si", 0.0, 0.6667, 0.1087], ["Si", 0.0, 0.1667, 0.1087], ["C", 0.1667, 0.6667, 0.1223], ["C", 0.3333, 0.0, 0.1223], ["C", 0.1667, 0.1667, 0.1223], ["C", 0.3333, 0.5, 0.1223], ["C", 0.5, 0.8333, 0.1223], ["C", 0.5, 0.3333, 0.1223], ["C", 0.6667, 0.6667, 0.1223], ["C", 0.8333, 0.0, 0.1223], ["C", 0.6667, 0.1667, 0.1223], ["C", 0.8333, 0.5, 0.1223], ["C", 0.0, 0.8333, 0.1223], ["C", 0.0, 0.3333, 0.1223], ["Si", 0.1667, 0.6667, 0.163], ["Si", 0.3333, 0.0, 0.163], ["Si", 0.1667, 0.1667, 0.163], ["Si", 0.3333, 0.5, 0.163], ["Si", 0.5, 0.8333, 0.163], ["Si", 0.5, 0.3333, 0.163], ["Si", 0.6667, 0.6667, 0.163], ["Si", 0.8333, 0.0, 0.163], ["Si", 0.6667, 0.1667, 0.163], ["Si", 0.8333, 0.5, 0.163], ["Si", 0.0, 0.8333, 0.163], ["Si", 0.0, 0.3333, 0.163], ["C", 1.0, 0.5, 0.1765], ["C", 0.1667, 0.8333, 0.1765], ["C", 0.0, 0.0, 0.1765], ["C", 0.1667, 0.3333, 0.1765], ["C", 0.3333, 0.6667, 0.1765], ["C", 0.3333, 0.1667, 0.1765], ["C", 0.5, 0.5, 0.1765], ["C", 0.6667, 0.8333, 0.1765], ["C", 0.5, 1.0, 0.1765], ["C", 0.6667, 0.3333, 0.1765], ["C", 0.8333, 0.6667, 0.1765], ["C", 0.8333, 0.1667, 0.1765], ["Si", 1.0, 0.5, 0.2174], ["Si", 0.1667, 0.8333, 0.2174], ["Si", 0.0, 0.0, 0.2174], ["Si", 0.1667, 0.3333, 0.2174], ["Si", 0.3333, 0.6667, 0.2174], ["Si", 0.3333, 0.1667, 0.2174], ["Si", 0.5, 0.5, 0.2174], ["Si", 0.6667, 0.8333, 0.2174], ["Si", 0.5, 1.0, 0.2174], ["Si", 0.6667, 0.3333, 0.2174], ["Si", 0.8333, 0.6667, 0.2174], ["Si", 0.8333, 0.1667, 0.2174], ["C", 0.1667, 0.6667, 0.231], ["C", 0.3333, 0.0, 0.231], ["C", 0.1667, 0.1667, 0.231], ["C", 0.3333, 0.5, 0.231], ["C", 0.5, 0.8333, 0.231], ["C", 0.5, 0.3333, 0.231], ["C", 0.6667, 0.6667, 0.231], ["C", 0.8333, 0.0, 0.231], ["C", 0.6667, 0.1667, 0.231], ["C", 0.8333, 0.5, 0.231], ["C", 0.0, 0.8333, 0.231], ["C", 0.0, 0.3333, 0.231], ["H", 0.1667, 0.6667, 0.2541], ["H", 0.3333, 0.0, 0.2541], ["H", 0.1667, 0.1667, 0.2541], ["H", 0.3333, 0.5, 0.2541], ["H", 0.5, 0.8333, 0.2541], ["H", 0.5, 0.3333, 0.2541], ["H", 0.6667, 0.6667, 0.2541], ["H", 0.8333, 0.0, 0.2541], ["H", 0.6667, 0.1667, 0.2541], ["H", 0.8333, 0.5, 0.2541], ["H", 0.0, 0.8333, 0.2541], ["H", 0.0, 0.3333, 0.2541], ["O", 0.2915, 0.2312, 0.7259], ["Si", 0.3502, 0.3829, 0.7078], ["O", 0.7115, 0.5501, 0.8684], ["O", 0.6662, 0.1334, 0.7763], ["Ga", 0.2205, 0.5147, 0.6499], ["Ga", 0.7639, 0.9811, 0.7104], ["Si", 0.3569, 0.4319, 0.8413], ["O", 0.434, 0.1958, 0.9151], ["Ga", 0.2904, 0.2348, 0.7659], ["O", 0.2495, 0.9132, 0.7627], ["N", 0.1885, 0.339, 0.632], ["Ga", 0.5774, 0.6317, 0.8107], ["O", 0.9362, 0.455, 0.8691], ["Si", 0.9986, 0.5778, 0.8946], ["O", 0.9777, 0.9827, 0.6279], ["O", 0.1473, 0.1421, 0.9165], ["Si", 0.8388, 0.3426, 0.6402], ["Ga", 0.5245, 0.3088, 0.6517], ["Ga", 0.0658, 0.0644, 0.7075], ["Si", 0.8115, 0.3, 0.8582], ["O", 0.8274, 0.4756, 0.7707], ["N", 0.6742, 0.819, 0.9615], ["O", 0.6677, 0.379, 0.9653], ["N", 0.3188, 0.1716, 0.9636], ["N", 0.4104, 0.3731, 0.6735], ["O", 0.1094, 0.0601, 0.7752], ["O", 0.1276, 0.5792, 0.6759], ["O", 0.3353, 0.6676, 0.9637], ["Si", 0.9713, 0.5127, 0.6939], ["Ga", 0.3313, 0.9864, 0.6459], ["O", 0.2131, 0.3699, 0.8196], ["O", 0.3522, 0.9069, 0.6817], ["O", 0.3125, 0.6643, 0.6245], ["O", 0.9781, 0.4384, 0.7237], ["N", 0.344, 0.1725, 0.6307], ["N", 0.851, 0.5415, 0.9158], ["O", 0.6319, 0.8373, 0.7368], ["Ga", 0.3525, 0.7433, 0.8219], ["N", 0.435, 0.6802, 0.9094], ["O", 0.8489, 0.3784, 0.6738], ["N", 0.7424, 0.6221, 0.8061], ["O", 0.9426, 0.6437, 0.6969], ["Si", 0.1501, 0.4154, 0.7924], ["O", 0.2798, 0.6735, 0.7305], ["Ga", 0.6843, 0.474, 0.8328], ["O", 0.7982, 0.9562, 0.7898], ["Si", 0.5123, 0.0435, 0.6962], ["Ga", 0.2878, 0.1786, 0.8881], ["Ga", 0.3052, 0.7196, 0.6935], ["N", 0.6441, 0.0069, 0.6855], ["O", 0.0123, 0.0076, 0.9647], ["N", 0.3238, 0.7942, 0.8578], ["O", 0.1582, 0.1171, 0.6735], ["O", 0.0668, 0.7389, 0.881], ["Si", 0.8185, 0.6224, 0.7743], ["O", 0.3933, 0.6348, 0.6731], ["O", 0.752, 0.2694, 0.9299], ["O", 0.4721, 0.5308, 0.7234], ["Si", 0.8187, 0.4299, 0.9437], ["Si", 0.157, 0.1602, 0.9503], ["O", 0.6866, 0.3456, 0.6275], ["O", 0.8059, 0.7697, 0.9084], ["O", 0.5862, 0.5169, 0.9196], ["O", 0.981, 0.4784, 0.6252], ["Ga", 0.2863, 0.7509, 0.7641], ["O", 0.7061, 0.6737, 0.6756], ["O", 0.6976, 0.0243, 0.9128], ["Ga", 0.9481, 0.0985, 0.7716], ["Si", 0.2395, 0.8642, 0.8772], ["Ga", 0.3421, 0.0207, 0.9401], ["Ga", 0.8407, 0.826, 0.9458], ["O", 0.2023, 0.8622, 0.9635], ["O", 0.973, 0.296, 0.7885], ["O", 0.1507, 0.297, 0.965], ["O", 0.6355, 0.9135, 0.8612], ["O", 0.495, 0.0475, 0.7299], ["N", 0.4397, 0.8734, 0.7891], ["Si", 0.7082, 0.0628, 0.8777], ["Ga", 0.4608, 0.0667, 0.7689], ["O", 0.8533, 0.6826, 0.9663], ["O", 0.865, 0.1795, 0.8612], ["O", 0.1091, 0.5589, 0.9147], ["O", 0.1765, 0.846, 0.6269], ["O", 0.5316, 0.0364, 0.9602], ["Si", 0.2532, 0.2463, 0.6518], ["Ga", 0.4686, 0.7486, 0.8727], ["O", 0.6747, 0.8483, 0.6287], ["O", 0.4757, 0.4898, 0.9659], ["O", 0.6562, 0.1873, 0.8739], ["O", 0.2018, 0.3599, 0.7633], ["Ga", 0.5231, 0.5805, 0.6624], ["N", 0.8198, 0.1823, 0.6291], ["Si", 0.587, 0.6639, 0.7447], ["O", 0.0463, 0.9052, 0.7276], ["Ga", 0.4908, 0.3474, 0.942], ["O", 0.4836, 0.4144, 0.825], ["O", 0.5182, 0.1696, 0.6757], ["O", 0.3132, 0.3432, 0.8708], ["Ga", 0.8361, 0.8228, 0.6486], ["O", 0.8167, 0.1341, 0.9658], ["O", 0.5, 0.0003, 0.6265], ["Ga", 0.2868, 0.6945, 0.926], ["Si", 0.0951, 0.9067, 0.7608], ["O", 0.7603, 0.3439, 0.8272], ["O", 0.9522, 0.4703, 0.9656], ["O", 0.4358, 0.2173, 0.7795], ["Ga", 0.8007, 0.3149, 0.7878], ["O", 0.1965, 0.5874, 0.7926], ["N", 0.9475, 0.127, 0.7303], ["O", 0.5225, 0.5017, 0.6262], ["O", 0.2023, 0.3853, 0.7], ["Ga", 0.6297, 0.935, 0.7777], ["Ga", 0.842, 0.7275, 0.709], ["Ga", 0.6683, 0.0112, 0.6461], ["O", 0.5066, 0.6428, 0.7754], ["Ga", 0.5319, 0.6589, 0.9392], ["O", 0.3082, 0.8818, 0.9116], ["Ga", 0.0658, 0.3347, 0.728], ["Si", 0.7393, 0.5977, 0.9013], ["N", 0.4384, 0.6252, 0.8379], ["Si", 0.6971, 0.108, 0.9416], ["O", 0.987, 0.7582, 0.7763], ["O", 0.839, 0.6784, 0.6265], ["O", 0.2498, 0.0157, 0.8688], ["O", 0.8793, 0.9152, 0.6896], ["N", 0.7441, 0.6602, 0.7444]]}, "structure_after_r2scan": {"lattice_angstrom": [[9.228, 5.328, 0.0], [-9.228, 5.328, 0.0], [0.0, 0.0, 46.336]], "sites_fractional": [["Si", 0.9991, 0.4981, 0.5899], ["Si", 0.166, 0.8335, 0.5922], ["Si", 0.9951, 0.9939, 0.593], ["Si", 0.1708, 0.3311, 0.5937], ["Si", 0.3283, 0.6636, 0.5906], ["Si", 0.334, 0.165, 0.5919], ["Si", 0.5041, 0.5034, 0.5913], ["Si", 0.6671, 0.8334, 0.5916], ["Si", 0.4991, 0.9977, 0.5902], ["Si", 0.6674, 0.3342, 0.5896], ["Si", 0.8361, 0.6691, 0.5918], ["Si", 0.834, 0.1673, 0.5916], ["C", 0.1632, 0.6663, 0.5775], ["C", 0.3341, 0.9999, 0.5779], ["C", 0.1654, 0.1632, 0.5796], ["C", 0.3341, 0.4983, 0.5782], ["C", 0.4994, 0.8313, 0.5781], ["C", 0.5003, 0.3332, 0.5783], ["C", 0.6687, 0.6692, 0.5779], ["C", 0.8323, 0.0004, 0.5783], ["C", 0.6663, 0.1665, 0.5775], ["C", 0.8329, 0.5001, 0.5776], ["C", 0.0013, 0.8335, 0.5777], ["C", 0.0038, 0.3322, 0.5784], ["Si", 0.1654, 0.6666, 0.537], ["Si", 0.3331, 0.9999, 0.5372], ["Si", 0.166, 0.1658, 0.5379], ["Si", 0.3331, 0.4992, 0.5374], ["Si", 0.5001, 0.8327, 0.5371], ["Si", 0.4999, 0.333, 0.5371], ["Si", 0.6671, 0.6677, 0.5372], ["Si", 0.8332, 0.0001, 0.5374], ["Si", 0.6665, 0.1665, 0.5368], ["Si", 0.8333, 0.5005, 0.5368], ["Si", 0.0004, 0.8334, 0.5374], ["Si", 0.0013, 0.3327, 0.5374], ["C", 0.1667, 0.5, 0.5236], ["C", 0.3333, 0.8333, 0.5236], ["C", 0.1667, 1.0, 0.5236], ["C", 0.3333, 0.3333, 0.5236], ["C", 0.5, 0.6667, 0.5236], ["C", 0.5, 0.1667, 0.5236], ["C", 0.6667, 0.5, 0.5236], ["C", 0.8333, 0.8333, 0.5236], ["C", 0.6667, 1.0, 0.5236], ["C", 0.8333, 0.3333, 0.5236], ["C", 0.0, 0.6667, 0.5236], ["C", 0.0, 0.1667, 0.5236], ["Si", 0.1667, 0.5, 0.4827], ["Si", 0.3333, 0.8333, 0.4827], ["Si", 0.1667, 1.0, 0.4827], ["Si", 0.3333, 0.3333, 0.4827], ["Si", 0.5, 0.6667, 0.4827], ["Si", 0.5, 0.1667, 0.4827], ["Si", 0.6667, 0.5, 0.4827], ["Si", 0.8333, 0.8333, 0.4827], ["Si", 0.6667, 1.0, 0.4827], ["Si", 0.8333, 0.3333, 0.4827], ["Si", 0.0, 0.6667, 0.4827], ["Si", 0.0, 0.1667, 0.4827], ["C", 0.1667, 0.6667, 0.4691], ["C", 0.3333, 0.0, 0.4691], ["C", 0.1667, 0.1667, 0.4691], ["C", 0.3333, 0.5, 0.4691], ["C", 0.5, 0.8333, 0.4691], ["C", 0.5, 0.3333, 0.4691], ["C", 0.6667, 0.6667, 0.4691], ["C", 0.8333, 0.0, 0.4691], ["C", 0.6667, 0.1667, 0.4691], ["C", 0.8333, 0.5, 0.4691], ["C", 0.0, 0.8333, 0.4691], ["C", 0.0, 0.3333, 0.4691], ["Si", 0.1667, 0.6667, 0.4284], ["Si", 0.3333, 0.0, 0.4284], ["Si", 0.1667, 0.1667, 0.4284], ["Si", 0.3333, 0.5, 0.4284], ["Si", 0.5, 0.8333, 0.4284], ["Si", 0.5, 0.3333, 0.4284], ["Si", 0.6667, 0.6667, 0.4284], ["Si", 0.8333, 0.0, 0.4284], ["Si", 0.6667, 0.1667, 0.4284], ["Si", 0.8333, 0.5, 0.4284], ["Si", 0.0, 0.8333, 0.4284], ["Si", 0.0, 0.3333, 0.4284], ["C", 1.0, 0.5, 0.4149], ["C", 0.1667, 0.8333, 0.4149], ["C", 0.0, 0.0, 0.4149], ["C", 0.1667, 0.3333, 0.4149], ["C", 0.3333, 0.6667, 0.4149], ["C", 0.3333, 0.1667, 0.4149], ["C", 0.5, 0.5, 0.4149], ["C", 0.6667, 0.8333, 0.4149], ["C", 0.5, 1.0, 0.4149], ["C", 0.6667, 0.3333, 0.4149], ["C", 0.8333, 0.6667, 0.4149], ["C", 0.8333, 0.1667, 0.4149], ["Si", 1.0, 0.5, 0.3741], ["Si", 0.1667, 0.8333, 0.3741], ["Si", 0.0, 0.0, 0.3741], ["Si", 0.1667, 0.3333, 0.3741], ["Si", 0.3333, 0.6667, 0.3741], ["Si", 0.3333, 0.1667, 0.3741], ["Si", 0.5, 0.5, 0.3741], ["Si", 0.6667, 0.8333, 0.3741], ["Si", 0.5, 1.0, 0.3741], ["Si", 0.6667, 0.3333, 0.3741], ["Si", 0.8333, 0.6667, 0.3741], ["Si", 0.8333, 0.1667, 0.3741], ["C", 0.1667, 0.6667, 0.3605], ["C", 0.3333, 0.0, 0.3605], ["C", 0.1667, 0.1667, 0.3605], ["C", 0.3333, 0.5, 0.3605], ["C", 0.5, 0.8333, 0.3605], ["C", 0.5, 0.3333, 0.3605], ["C", 0.6667, 0.6667, 0.3605], ["C", 0.8333, 0.0, 0.3605], ["C", 0.6667, 0.1667, 0.3605], ["C", 0.8333, 0.5, 0.3605], ["C", 0.0, 0.8333, 0.3605], ["C", 0.0, 0.3333, 0.3605], ["H", 0.1667, 0.6667, 0.3374], ["H", 0.3333, 0.0, 0.3374], ["H", 0.1667, 0.1667, 0.3374], ["H", 0.3333, 0.5, 0.3374], ["H", 0.5, 0.8333, 0.3374], ["H", 0.5, 0.3333, 0.3374], ["H", 0.6667, 0.6667, 0.3374], ["H", 0.8333, 0.0, 0.3374], ["H", 0.6667, 0.1667, 0.3374], ["H", 0.8333, 0.5, 0.3374], ["H", 0.0, 0.8333, 0.3374], ["H", 0.0, 0.3333, 0.3374], ["Si", 0.9916, 0.4948, 0.9999], ["Si", 0.1718, 0.8369, 0.9981], ["Si", 0.9999, 0.9983, 0.0018], ["Si", 0.164, 0.3289, 1.0], ["Si", 0.329, 0.6652, 0.9983], ["Si", 0.3306, 0.1655, 0.0011], ["Si", 0.4948, 0.4986, 0.0011], ["Si", 0.6656, 0.8264, 0.9978], ["Si", 0.5057, 0.0043, 0.9985], ["Si", 0.6661, 0.3412, 0.0014], ["Si", 0.836, 0.6693, 0.0008], ["Si", 0.8318, 0.1605, 0.0006], ["C", 0.1621, 0.6645, 0.0118], ["C", 0.3384, 0.0018, 0.0129], ["C", 0.1651, 0.165, 0.0148], ["C", 0.3287, 0.4991, 0.0134], ["C", 0.5002, 0.8342, 0.0114], ["C", 0.497, 0.3325, 0.014], ["C", 0.6647, 0.6632, 0.0139], ["C", 0.8314, 0.9949, 0.0137], ["C", 0.6683, 0.1709, 0.0126], ["C", 0.8323, 0.5017, 0.0148], ["C", 0.0044, 0.8352, 0.0138], ["C", 0.9982, 0.3305, 0.0128], ["Si", 0.1656, 0.6662, 0.0534], ["Si", 0.3346, 1.0, 0.054], ["Si", 0.1662, 0.1662, 0.0549], ["Si", 0.3321, 0.4999, 0.0541], ["Si", 0.5001, 0.8336, 0.0533], ["Si", 0.4996, 0.3332, 0.0547], ["Si", 0.6662, 0.6662, 0.0542], ["Si", 0.8327, 0.9983, 0.0543], ["Si", 0.6666, 0.1673, 0.0541], ["Si", 0.8331, 0.5006, 0.0548], ["Si", 0.0012, 0.8337, 0.0543], ["Si", 0.0, 0.3328, 0.0541], ["C", 0.1667, 0.5, 0.0678], ["C", 0.3333, 0.8333, 0.0678], ["C", 0.1667, 1.0, 0.0678], ["C", 0.3333, 0.3333, 0.0678], ["C", 0.5, 0.6667, 0.0678], ["C", 0.5, 0.1667, 0.0678], ["C", 0.6667, 0.5, 0.0678], ["C", 0.8333, 0.8333, 0.0678], ["C", 0.6667, 1.0, 0.0678], ["C", 0.8333, 0.3333, 0.0678], ["C", 0.0, 0.6667, 0.0678], ["C", 0.0, 0.1667, 0.0678], ["Si", 0.1667, 0.5, 0.1087], ["Si", 0.3333, 0.8333, 0.1087], ["Si", 0.1667, 1.0, 0.1087], ["Si", 0.3333, 0.3333, 0.1087], ["Si", 0.5, 0.6667, 0.1087], ["Si", 0.5, 0.1667, 0.1087], ["Si", 0.6667, 0.5, 0.1087], ["Si", 0.8333, 0.8333, 0.1087], ["Si", 0.6667, 1.0, 0.1087], ["Si", 0.8333, 0.3333, 0.1087], ["Si", 0.0, 0.6667, 0.1087], ["Si", 0.0, 0.1667, 0.1087], ["C", 0.1667, 0.6667, 0.1223], ["C", 0.3333, 0.0, 0.1223], ["C", 0.1667, 0.1667, 0.1223], ["C", 0.3333, 0.5, 0.1223], ["C", 0.5, 0.8333, 0.1223], ["C", 0.5, 0.3333, 0.1223], ["C", 0.6667, 0.6667, 0.1223], ["C", 0.8333, 0.0, 0.1223], ["C", 0.6667, 0.1667, 0.1223], ["C", 0.8333, 0.5, 0.1223], ["C", 0.0, 0.8333, 0.1223], ["C", 0.0, 0.3333, 0.1223], ["Si", 0.1667, 0.6667, 0.163], ["Si", 0.3333, 0.0, 0.163], ["Si", 0.1667, 0.1667, 0.163], ["Si", 0.3333, 0.5, 0.163], ["Si", 0.5, 0.8333, 0.163], ["Si", 0.5, 0.3333, 0.163], ["Si", 0.6667, 0.6667, 0.163], ["Si", 0.8333, 0.0, 0.163], ["Si", 0.6667, 0.1667, 0.163], ["Si", 0.8333, 0.5, 0.163], ["Si", 0.0, 0.8333, 0.163], ["Si", 0.0, 0.3333, 0.163], ["C", 1.0, 0.5, 0.1765], ["C", 0.1667, 0.8333, 0.1765], ["C", 0.0, 0.0, 0.1765], ["C", 0.1667, 0.3333, 0.1765], ["C", 0.3333, 0.6667, 0.1765], ["C", 0.3333, 0.1667, 0.1765], ["C", 0.5, 0.5, 0.1765], ["C", 0.6667, 0.8333, 0.1765], ["C", 0.5, 1.0, 0.1765], ["C", 0.6667, 0.3333, 0.1765], ["C", 0.8333, 0.6667, 0.1765], ["C", 0.8333, 0.1667, 0.1765], ["Si", 1.0, 0.5, 0.2174], ["Si", 0.1667, 0.8333, 0.2174], ["Si", 0.0, 0.0, 0.2174], ["Si", 0.1667, 0.3333, 0.2174], ["Si", 0.3333, 0.6667, 0.2174], ["Si", 0.3333, 0.1667, 0.2174], ["Si", 0.5, 0.5, 0.2174], ["Si", 0.6667, 0.8333, 0.2174], ["Si", 0.5, 1.0, 0.2174], ["Si", 0.6667, 0.3333, 0.2174], ["Si", 0.8333, 0.6667, 0.2174], ["Si", 0.8333, 0.1667, 0.2174], ["C", 0.1667, 0.6667, 0.231], ["C", 0.3333, 0.0, 0.231], ["C", 0.1667, 0.1667, 0.231], ["C", 0.3333, 0.5, 0.231], ["C", 0.5, 0.8333, 0.231], ["C", 0.5, 0.3333, 0.231], ["C", 0.6667, 0.6667, 0.231], ["C", 0.8333, 0.0, 0.231], ["C", 0.6667, 0.1667, 0.231], ["C", 0.8333, 0.5, 0.231], ["C", 0.0, 0.8333, 0.231], ["C", 0.0, 0.3333, 0.231], ["H", 0.1667, 0.6667, 0.2541], ["H", 0.3333, 0.0, 0.2541], ["H", 0.1667, 0.1667, 0.2541], ["H", 0.3333, 0.5, 0.2541], ["H", 0.5, 0.8333, 0.2541], ["H", 0.5, 0.3333, 0.2541], ["H", 0.6667, 0.6667, 0.2541], ["H", 0.8333, 0.0, 0.2541], ["H", 0.6667, 0.1667, 0.2541], ["H", 0.8333, 0.5, 0.2541], ["H", 0.0, 0.8333, 0.2541], ["H", 0.0, 0.3333, 0.2541], ["O", 0.2987, 0.2197, 0.7263], ["Si", 0.351, 0.3687, 0.7081], ["O", 0.7071, 0.5405, 0.868], ["O", 0.6645, 0.1156, 0.7759], ["Ga", 0.2209, 0.5062, 0.6495], ["Ga", 0.7625, 0.9705, 0.7101], ["Si", 0.3549, 0.4195, 0.8413], ["O", 0.433, 0.1858, 0.915], ["Ga", 0.2895, 0.2155, 0.7661], ["O", 0.2456, 0.8931, 0.7614], ["N", 0.1879, 0.3313, 0.632], ["Ga", 0.5746, 0.6154, 0.8104], ["O", 0.9267, 0.441, 0.8693], ["Si", 0.9947, 0.5663, 0.8943], ["O", 0.9757, 0.9792, 0.6277], ["O", 0.1475, 0.1356, 0.9166], ["Si", 0.8362, 0.3355, 0.6403], ["Ga", 0.5212, 0.2954, 0.652], ["Ga", 0.0607, 0.0472, 0.7066], ["Si", 0.8064, 0.285, 0.8581], ["O", 0.8176, 0.4554, 0.7698], ["N", 0.6715, 0.8132, 0.9611], ["O", 0.6664, 0.3725, 0.9651], ["N", 0.3176, 0.1671, 0.9635], ["N", 0.4107, 0.3618, 0.6735], ["O", 0.1061, 0.0401, 0.774], ["O", 0.1227, 0.5604, 0.6764], ["O", 0.331, 0.6603, 0.9636], ["Si", 0.967, 0.4944, 0.6946], ["Ga", 0.333, 0.9806, 0.6469], ["O", 0.209, 0.3558, 0.8202], ["O", 0.3485, 0.8852, 0.682], ["O", 0.3086, 0.6574, 0.6247], ["O", 0.9729, 0.4159, 0.7238], ["N", 0.3434, 0.1669, 0.6302], ["N", 0.8497, 0.535, 0.9158], ["O", 0.629, 0.8247, 0.7361], ["Ga", 0.3517, 0.7298, 0.822], ["N", 0.4296, 0.6658, 0.9094], ["O", 0.8409, 0.3654, 0.6741], ["N", 0.7403, 0.6064, 0.8056], ["O", 0.9401, 0.626, 0.6984], ["Si", 0.1464, 0.3981, 0.7926], ["O", 0.276, 0.6511, 0.7311], ["Ga", 0.6834, 0.4608, 0.8327], ["O", 0.7944, 0.9373, 0.7891], ["Si", 0.5059, 0.024, 0.6963], ["Ga", 0.2864, 0.1675, 0.8883], ["Ga", 0.2999, 0.7001, 0.6944], ["N", 0.6435, 0.9975, 0.6852], ["O", 0.0114, 0.0053, 0.9647], ["N", 0.3235, 0.7845, 0.8577], ["O", 0.1599, 0.1068, 0.6736], ["O", 0.0646, 0.7257, 0.8799], ["Si", 0.814, 0.6051, 0.7737], ["O", 0.3909, 0.6213, 0.6731], ["O", 0.7521, 0.2632, 0.9295], ["O", 0.4713, 0.519, 0.7232], ["Si", 0.8169, 0.4229, 0.9435], ["Si", 0.1567, 0.1563, 0.9504], ["O", 0.6838, 0.3388, 0.6277], ["O", 0.8025, 0.761, 0.908], ["O", 0.584, 0.5071, 0.9195], ["O", 0.9767, 0.4721, 0.6254], ["Ga", 0.2808, 0.7313, 0.7643], ["O", 0.7053, 0.6617, 0.6756], ["O", 0.695, 0.0159, 0.9131], ["Ga", 0.9454, 0.0775, 0.7711], ["Si", 0.2373, 0.8525, 0.8771], ["Ga", 0.3397, 0.0123, 0.94], ["Ga", 0.8367, 0.8192, 0.9453], ["O", 0.201, 0.8589, 0.9636], ["O", 0.9696, 0.2809, 0.7881], ["O", 0.1512, 0.294, 0.9648], ["O", 0.6347, 0.8995, 0.8617], ["O", 0.4931, 0.0338, 0.7299], ["N", 0.4364, 0.8572, 0.7886], ["Si", 0.7054, 0.0491, 0.8779], ["Ga", 0.4571, 0.0462, 0.7694], ["O", 0.8533, 0.6803, 0.9662], ["O", 0.8623, 0.1669, 0.8617], ["O", 0.1057, 0.5465, 0.9141], ["O", 0.1776, 0.8446, 0.6272], ["O", 0.5299, 0.0331, 0.9601], ["Si", 0.2513, 0.2364, 0.6515], ["Ga", 0.4659, 0.736, 0.8729], ["O", 0.674, 0.8432, 0.6285], ["O", 0.4749, 0.484, 0.9659], ["O", 0.6501, 0.171, 0.8734], ["O", 0.1988, 0.3396, 0.764], ["Ga", 0.5223, 0.5689, 0.6627], ["N", 0.818, 0.1768, 0.6289], ["Si", 0.5853, 0.652, 0.7444], ["O", 0.0431, 0.8887, 0.7264], ["Ga", 0.4879, 0.3385, 0.942], ["O", 0.481, 0.402, 0.8244], ["O", 0.4992, 0.1425, 0.6744], ["O", 0.3144, 0.3322, 0.8708], ["Ga", 0.8352, 0.8176, 0.6482], ["O", 0.813, 0.1286, 0.966], ["O", 0.4989, 0.9938, 0.6263], ["Ga", 0.2826, 0.683, 0.9258], ["Si", 0.0917, 0.887, 0.7596], ["O", 0.7578, 0.3282, 0.8268], ["O", 0.9502, 0.4651, 0.9656], ["O", 0.4308, 0.1945, 0.7807], ["Ga", 0.7968, 0.2978, 0.7874], ["O", 0.1934, 0.5701, 0.7924], ["N", 0.947, 0.1104, 0.7301], ["O", 0.52, 0.4992, 0.626], ["O", 0.2016, 0.368, 0.7006], ["Ga", 0.6262, 0.9172, 0.777], ["Ga", 0.8373, 0.7107, 0.7084], ["Ga", 0.6674, 0.0048, 0.6457], ["O", 0.5069, 0.6331, 0.7751], ["Ga", 0.5287, 0.6497, 0.9394], ["O", 0.3033, 0.8696, 0.9116], ["Ga", 0.0665, 0.3183, 0.7287], ["Si", 0.7361, 0.5887, 0.9011], ["N", 0.4364, 0.6124, 0.8377], ["Si", 0.6946, 0.102, 0.9415], ["O", 0.9839, 0.7378, 0.7748], ["O", 0.8391, 0.6746, 0.6264], ["O", 0.247, 0.0042, 0.8691], ["O", 0.8771, 0.9047, 0.6884], ["N", 0.7415, 0.6476, 0.744]]}, "definitions": "The barrier for holes is the channel's valence edge less the insulator's, and that for electrons is the insulator's conduction edge less the channel's. By our own rule, the glass's valence edge passes over one filled level for every 20 anions, which in oxides usually puts it 0.2 to 0.7 eV under the highest, and with nitrogen can put it further. Its conduction edge passes over up to as many empty levels that are spread over fewer than ten atoms.", "run_times": ["r²SCAN and HSE06 on the channel's crystal (8 atoms): 8 s on 16 vCPUs (Intel Xeon).", "melt, quench and vibrations of the glass with PET-MAD, 6 runs (122 atoms): 2,170 to 2,430 s each on 4 vCPUs (AMD EPYC).", "r²SCAN relaxation of the glass in the DFT code, 6 runs (122 atoms): 213 to 1,553 s each on 16 vCPUs (AMD EPYC, Intel Xeon).", "levels of the glass in the DFT code, once with HSE06 and twice with dielectric-dependent PBE0, 6 runs (122 atoms): 435 to 657 s each on 16 vCPUs (AMD EPYC, Intel Xeon).", "melt and quench of the insulator on the channel with PET-MAD, 10 runs (294 atoms): 755 to 1,764 s each on 16 vCPUs (AMD EPYC, Intel Xeon).", "r²SCAN relaxation of the stack in the DFT code, 10 runs (390 atoms): 219 to 410 s each on 16 vCPUs (AMD EPYC, Intel Xeon)."]}